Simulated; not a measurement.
{"formula": "WAl5", "space_group": "P6_322", "property": "phonon spectrum", "method": {"name": "harmonic phonons by finite displacements in r²SCAN", "program": "The DFT code for the forces and phonopy 4.13 for the interpolation, with our own scripts for the force constants and sums", "known_error": "In our tests on crystals that r²SCAN makes metals without moments, the entropy at 298 K was typically 2% from the measured one and at worst 13% too low (13 crystals), the highest optical frequency at Γ, without any longitudinal shift, typically 4% and at worst 14% (14), and the zone's boundary wasn't tested."}, "notes": ["The force constants are from frozen waves at 4 distinct wavevectors, on a superlattice that is at least 9 Å across.", "The electrons are smeared by 0.15 eV, which weakens any anomaly that comes from the Fermi surface.", "On a superlattice under 10 Å across the displacements may be off by 5% or more, since it has few of the long waves on which they rest.", "The sums over the modes are given whether or not the crystal survives to each temperature, and leave out anharmonicity, thermal expansion and the electrons' part.", "The k-points can move a metal's low modes far: in our tests a denser mesh raised one by half in one metal, and made a large imaginary one real in another.", "An instability that the Fermi surface causes between the calculated wavevectors could be missed, as could a weak one to a uniform strain.", "The Debye temperature is that of a Debye spectrum with the same mean frequency, and can lie far from the usual one, which rests on the sound waves.", "The dispersion's lines are in the reciprocal axes of the conventional cell, and run from Γ up to the wave that doubles the primitive cell. A point with * is interpolated, which is least sure for the lowest branches, and can make a real mode imaginary. On a superlattice under 10 Å across, a low mode with * can be off by half or more, as one was in our test of HfVGe.", "The values leave out spin–orbit coupling."], "structure": {"cell": {"a": 4.869, "c": 8.831}, "sites": [["W", "2c", "1/3", "2/3", 0.25], ["Al", "2b", 0, 0, 0.25], ["Al", "2d", "1/3", "2/3", 0.75], ["Al", "6g", 0.6629, 0, 0]], "relaxed_in": "r²SCAN", "starting_structure": "a calculated one from the Materials Project"}, "values": {"has_imaginary_modes": false, "highest_frequency_cm-1": 422, "optical_frequencies_at_gamma_cm-1": [119, 119, 152, 160, 160, 162, 162, 173, 215, 224, 224, 238, 238, 257, 257, 261, 270, 270, 310, 316, 322, 338, 338, 341, 345, 345, 354, 366, 369, 369, 370, 370, 422], "frequencies_at_zone_boundary_cm-1": {"A": [79, 79, 79, 79, 120, 120, 162, 162, 165, 165, 224, 224, 225, 225, 234, 234, 246, 246, 248, 248, 302, 302, 324, 324, 334, 334, 339, 339, 356, 356, 360, 360, 382, 382, 396, 396], "M": [124, 124, 130, 137, 143, 152, 164, 185, 185, 199, 202, 204, 214, 222, 226, 235, 237, 241, 266, 271, 274, 294, 297, 305, 308, 324, 325, 339, 350, 364, 365, 376, 378, 386, 399, 407], "L": [126, 126, 138, 138, 148, 148, 162, 162, 194, 194, 211, 211, 218, 218, 231, 231, 252, 252, 260, 260, 276, 276, 299, 299, 308, 308, 338, 338, 363, 363, 369, 369, 390, 390, 399, 399]}, "dispersion_cm-1": {"(ζ, 0, 0)": {"ζ = 0": [0, 0, 0, 119, 119, 152, 160, 160, 162, 162, 173, 215, 224, 224, 238, 238, 257, 257, 261, 270, 270, 310, 316, 322, 338, 338, 341, 345, 345, 354, 366, 369, 369, 370, 370, 422], "ζ = 1/4*": [77, 80, 110, 127, 136, 144, 165, 176, 180, 182, 209, 210, 215, 224, 234, 235, 241, 254, 260, 262, 266, 293, 308, 311, 322, 328, 333, 337, 344, 363, 367, 371, 380, 383, 391, 412], "ζ = 1/2": [124, 124, 130, 137, 143, 152, 164, 185, 185, 199, 202, 204, 214, 222, 226, 235, 237, 241, 266, 271, 274, 294, 297, 305, 308, 324, 325, 339, 350, 364, 365, 376, 378, 386, 399, 407]}, "(ζ, ζ, 0)": {"ζ = 0": [0, 0, 0, 119, 119, 152, 160, 160, 162, 162, 173, 215, 224, 224, 238, 238, 257, 257, 261, 270, 270, 310, 316, 322, 338, 338, 341, 345, 345, 354, 366, 369, 369, 370, 370, 422], "ζ = 1/3*": [130, 132, 132, 140, 140, 149, 165, 180, 180, 197, 210, 210, 215, 220, 220, 225, 241, 241, 261, 261, 273, 288, 303, 303, 335, 335, 341, 346, 346, 347, 369, 371, 371, 390, 399, 399], "ζ = 1/2": [124, 124, 130, 137, 143, 152, 164, 185, 185, 199, 202, 204, 214, 222, 226, 235, 237, 241, 266, 271, 274, 294, 297, 305, 308, 324, 325, 339, 350, 364, 365, 376, 378, 386, 399, 407]}, "(0, 0, ζ)": {"ζ = 0": [0, 0, 0, 119, 119, 152, 160, 160, 162, 162, 173, 215, 224, 224, 238, 238, 257, 257, 261, 270, 270, 310, 316, 322, 338, 338, 341, 345, 345, 354, 366, 369, 369, 370, 370, 422], "ζ = 1/4*": [41, 43, 68, 107, 107, 147, 161, 162, 163, 164, 194, 219, 221, 232, 232, 238, 242, 254, 254, 279, 281, 291, 320, 332, 337, 338, 339, 342, 354, 357, 361, 362, 369, 378, 379, 415], "ζ = 1/2": [79, 79, 79, 79, 120, 120, 162, 162, 165, 165, 224, 224, 225, 225, 234, 234, 246, 246, 248, 248, 302, 302, 324, 324, 334, 334, 339, 339, 356, 356, 360, 360, 382, 382, 396, 396]}}, "density_of_states": {"bin_width_cm-1": 25, "percent_of_modes": [0, 0, 1, 1, 4, 10, 5, 7, 9, 11, 9, 7, 7, 7, 11, 9, 2]}, "mean_frequency_cm-1": 258, "mean_frequency_by_element_cm-1": {"W": 141, "Al": 282}, "debye_temperature_of_the_mean_frequency_K": 496, "widest_gap_cm-1": 8, "branch_groups": [{"branches": 6, "range_cm-1": [0, 152], "kinetic_energy_percent": {"W": 83, "Al": 17}}, {"branches": 30, "range_cm-1": [160, 422], "kinetic_energy_percent": {"Al": 97}}], "zero_point_energy_meV_per_atom": 48.0, "vibrational_free_energy_meV_per_atom": {"50 K": 48, "100 K": 47, "200 K": 36, "298 K": 17, "600 K": -83, "1000 K": -273}, "vibrational_entropy_J_per_K_mol_atoms": {"50 K": 0.8, "100 K": 4.8, "200 K": 14.8, "298 K": 22.9, "600 K": 39.1, "1000 K": 51.6}, "isochoric_heat_capacity_J_per_K_mol_atoms": {"50 K": 2.5, "100 K": 9.8, "200 K": 18.6, "298 K": 21.7, "600 K": 24.1, "1000 K": 24.6}, "isochoric_specific_heat_at_298_K_J_per_g_K": 0.409, "mean_on_site_force_constant_N_per_m": {"W": 237, "Al": 136}, "rms_displacement_along_one_axis_at_298_K_Å": {"W": 0.052, "Al": 0.073}, "rms_displacement_along_one_axis_at_0_K_Å": {"W": 0.027, "Al": 0.05}, "rms_displacement_by_axis_at_298_K_Å": {"W": {"c": 0.051, "perpendicular to c": 0.052}, "Al": {"c": 0.07, "perpendicular to c": 0.074}}}, "ground_state": {"method": "r²SCAN", "program": "dft", "energy_above_hull_meV_per_atom": 0, "magnetic_order": "none"}, "notes_on_the_results": {"notes": ["The zone's boundary is listed only where a wave doubles the cell. The softest mode there has 62% of its kinetic energy on W and 38% on Al, and moves the atoms mostly perpendicular to c."]}, "run_times": {"this_property": ["r²SCAN single point (12 atoms, 600 k-points): 8 s on 4 vCPUs (AMD EPYC).", "r²SCAN single point, 33 runs: from 10 s (12 atoms, 600 k-points) to 47 s (24 atoms, 300 k-points) on 16 vCPUs (AMD EPYC), summing to 12 min.", "phonopy, phonon spectrum and thermal properties from given force constants (12 atoms): 2 s on 4 vCPUs (Intel Xeon).", "phonopy, phonon density of states from given force constants (12 atoms): 2 s on 4 vCPUs (Intel Xeon).", "phonopy, phonon dispersion from given force constants (12 atoms): 1 s on 4 vCPUs (Intel Xeon).", "Together these used 3.1 vCPU-hours."]}}